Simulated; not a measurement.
{"property": "binding energies and charge levels of a defect pair", "host": "bixbyite Sc₂O₃", "formula": "Sc2O3", "space_group": "Ia-3", "defect": "Mg on a site of Sc next to an interstitial H", "symbol": "Mg_Sc–H_i", "method": "The defects' values and the gaps are calculated by DFT, and not measured. The main ones are the hybrid HSE06's, with PBE0's and r²SCAN's beside them where those were obtained. The program is the DFT code, a plane-wave PAW code, at 420 eV, with one mean-value k-point in each supercell. In every functional the cell is held at r²SCAN's lattice, and the host's sites and the distances between them are r²SCAN's. At each charge r²SCAN relaxed many starts in the small cell (sites, bonds made or broken, spins and random moves), and the best of those in the main cell. HSE06 then relaxed the best few at the charges that might be stable, with further starts where a carrier might settle on one atom. PBE0, whose gap is wider, relaxed HSE06's lowest states again. Charged cells have Kumagai and Oba's correction (Phys. Rev. B 89, 195205), by our own code, with the static permittivity. Band edges are the perfect crystal's in the same functional, a hybrid's from a coarse mesh plus r²SCAN's change to a fine one, and they aren't shifted to the measured gap. As a check of the size, r²SCAN's lowest structures were relaxed again in the large cell. There is no spin–orbit coupling, dispersion term or vibrational energy. Each run's spin is collinear and fixed. Open shells with no net spin were tried only on dangling bonds in a covalent crystal, or where some moments had turned over by themselves. Holes on separate anions were mostly tried only with parallel spins, so their net spin is undecided.", "known_error": "Against 60 measured levels of pairs, most of them in Si and none a deep one in an oxide, this method's HSE06 missed by 0.09 eV on average and by at most 0.42, so close levels or spins may be in the wrong order, and 14 of the 60 came out metastable or at or beyond a band's edge. Against 18 measured binding energies HSE06 missed by 0.21 eV on average and by at most 0.74, nearly always binding too strongly. Other functionals' values weren't checked against measurements. Levels in wide-gap oxides and nitrides are probably less sure, since they move with the share of exact exchange. The large cell moved about 95% of r²SCAN's levels and bindings by 0.09 eV or less, though it tends to move a layered host's further. Searching 61 defects again, with three times the random moves, found a lower state in HSE06 for 5 of them, by 0.2 to 0.5 eV, and at 7 of 183 stable charges.", "definitions": "The two parts are nearest neighbours of their kinds of site, and an interstitial lies beside its partner or on an atom beside it. A binding energy is the separate parts' energy less the pair's, so it's positive where they attract. At a fixed charge the parts share it in the cheapest way that their counted states allow, which may leave a hole (h⁺) or an electron (e⁻) to the crystal. At a given Fermi level each has its own stable charge, and electrons come and go at that level. A neutral defect is the lowest of its neutral state and its charged ones with their carriers given to the crystal, at the band's edge or self-trapped. Each charge has the lowest sites, shape and spin that were found for it, so a level may join states on unlike sites. Levels are thermodynamic. Stable charges, structures and unlabelled values are HSE06's. A level at or just beyond an edge is of a localised state, and may lie inside the real gap, above all where HSE06's is too narrow. Another functional's values are for the same charges, from its own valence band, and may lie outside its own gap. They're left out where no such state was obtained in it, or its lowest isn't counted. A state isn't counted if a carrier has over 30% of its weight spread on the far half of the atoms, so shallow, hydrogen-like levels are missing, and such a donor or acceptor shows as charged across the gap. Nor is one in which the host breaks down at an extreme charge, by joining its anions with more holes than the parts bring or by further atoms leaving their sites, though most that have a milder charge's shape do count, as do most pairs with v_O at +2. Such states weren't searched in full. A state's energy is its cell's less the perfect cell's, with its electrons exchanged at the valence band's top and no reservoir for its atoms. Its nearest atoms are in Å from its middle. An atom's moment is the spin in its share of the cell, which can be a neighbour's dangling bond's. A small v is a vacancy.", "notes_with_values_in_HSE06_unless_they_name_another_method": ["Some of these results are doubtful; see the notes after them."], "band_gap_eV": {"HSE06": 5.7, "PBE0": 6.45, "r2SCAN": 4.44}, "binding_energies": {"at_fixed_charge": [{"reaction": "Mg_Sc(0) + H_i(+1) → Mg_Sc–H_i(+1)", "binding_eV": {"HSE06": 0.24, "PBE0": 0.24}}, {"reaction": "Mg_Sc(-1) + H_i(+1) → Mg_Sc–H_i(0)", "binding_eV": {"HSE06": 0.55, "PBE0": 0.55, "r2SCAN": 0.52, "r2SCAN_in_the_large_cell": 0.5}}, {"reaction": "Mg_Sc(-1) + H_i(-1) → Mg_Sc–H_i(-2)", "binding_eV": {"HSE06": -0.2, "PBE0": -0.21, "r2SCAN": -0.19, "r2SCAN_in_the_large_cell": -0.2}}], "by_fermi_level_in_HSE06": [{"fermi_level": "the host's own trapped hole's", "reaction": "Mg_Sc(+1) + H_i(+1) + e⁻ → Mg_Sc–H_i(+1)", "binding_eV": {"HSE06": -0.08}}, {"fermi_level": "mid-gap", "reaction": "Mg_Sc(-1) + H_i(+1) → Mg_Sc–H_i(0)", "binding_eV": {"HSE06": 0.55}}, {"fermi_level": "the conduction band's bottom", "reaction": "Mg_Sc(-1) + H_i(-1) → Mg_Sc–H_i(-2)", "binding_eV": {"HSE06": -0.2}}], "between_neutral_defects_in_HSE06": {"binding_eV": {"HSE06": 5.24}, "with_their_carriers_in_the_crystal": []}}, "stable_charges_in_HSE06": [1, 0, -2], "charge_transition_levels": [{"transition": "(+1/0)", "above_valence_band_eV": {"HSE06": 0.4, "PBE0": 0.78, "r2SCAN": -0.17, "r2SCAN_in_the_large_cell": -0.16}, "below_conduction_band_in_HSE06_eV": 5.29}, {"transition": "(0/-2)", "above_valence_band_eV": {"HSE06": 4.17, "PBE0": 4.55, "r2SCAN": 3.32, "r2SCAN_in_the_large_cell": 3.31}, "below_conduction_band_in_HSE06_eV": 1.53}], "levels_of_metastable_charges_between": [{"transition": "(-1/-2)", "above_valence_band_eV": {"HSE06": 2.41, "r2SCAN": 1.73}, "below_conduction_band_in_HSE06_eV": 3.29}], "parts_alone": {"Mg_Sc": {"stable_charges_in_HSE06": [1, 0, -1], "charge_transition_levels": [{"transition": "(+1/0)", "above_valence_band_eV": {"HSE06": 0.51, "PBE0": 0.88}, "below_conduction_band_in_HSE06_eV": 5.19}, {"transition": "(0/-1)", "above_valence_band_eV": {"HSE06": 0.71, "PBE0": 1.08}, "below_conduction_band_in_HSE06_eV": 4.99}]}, "H_i": {"stable_charges_in_HSE06": [1, -1], "charge_transition_levels": [{"transition": "(+1/-1)", "above_valence_band_eV": {"HSE06": 3.79, "PBE0": 4.17, "r2SCAN": 2.97, "r2SCAN_in_the_large_cell": 2.96}, "below_conduction_band_in_HSE06_eV": 1.9}], "levels_of_metastable_charges_between": [{"transition": "(+1/0)", "above_valence_band_eV": {"HSE06": 5.4, "r2SCAN": 4.41}, "below_conduction_band_in_HSE06_eV": 0.3}, {"transition": "(0/-1)", "above_valence_band_eV": {"HSE06": 2.19, "r2SCAN": 1.52}, "below_conduction_band_in_HSE06_eV": 3.51}]}}, "states": [{"method": "HSE06", "charge": 1, "stable_for_fermi_levels_eV": [0.0, 0.4], "net_spin_μB": 1, "structure": "One Mg lies on a 6-fold site of Sc, with 6 O at 1.96 to 2.52 Å. One H lies between the sites, with 1 O at 0.99 Å. Those two atoms are 3.46 Å apart. Its largest moments, in μB, are 0.76 on O.", "energy_eV": {"HSE06": 198.484}, "of_which_Kumagai_Oba_correction_eV": 0.041, "nearest_atoms": ["Mg 1.04 -1.12 -0.81", "H -1.04 1.12 0.81", "O -0.42 0.43 0.46", "O -2.14 2.32 0.33", "O 2.36 -0.17 0.28", "O 2.32 -2.14 -1.94", "O 0.16 -2.40 0.59", "O 0.14 0.06 -2.30", "Sc -1.26 1.30 -1.33", "O 0.15 2.46 2.56", "Sc -1.23 -1.23 1.68", "Sc 1.32 0.97 1.70", "O -0.40 -2.75 -2.10", "O -2.60 0.12 2.55", "Sc -1.24 3.78 1.63", "O 0.08 -0.23 3.02", "Sc -3.71 1.65 1.63", "Sc -1.23 1.29 3.74"], "next_state_found": {"method": "HSE06", "higher_by_eV": {"HSE06": 0.13}, "net_spin_μB": 1, "structure": "One Mg lies on a 6-fold site of Sc, with 6 O at 2.05 to 2.23 Å and 1 H at 2.43 Å. One H lies between the sites, with 1 O at 0.98 Å. Those two atoms are 2.43 Å apart. Its largest moments, in μB, are 0.48 on O and 0.45 on O."}}, {"method": "HSE06", "charge": 0, "stable_for_fermi_levels_eV": [0.4, 4.17], "net_spin_μB": 0, "structure": "One H lies between the sites, with 1 O at 1.00 Å. One Mg lies on a 6-fold site of Sc, with 1 H at 2.03 Å and 6 O at 2.05 to 2.21 Å. Those two atoms are 2.03 Å apart.", "energy_eV": {"HSE06": 198.887}, "of_which_Kumagai_Oba_correction_eV": 0, "nearest_atoms": ["H 0.10 -0.11 1.01", "Mg -0.10 0.11 -1.01", "O 0.76 -0.84 0.80", "O -0.95 1.07 0.73", "O -1.48 1.26 -2.01", "O 1.32 -1.09 -1.96", "O 1.24 1.64 -1.56", "O -1.39 -1.47 -1.56", "Sc -0.09 -2.44 2.08", "Sc 2.45 -0.25 2.07", "O 1.32 1.24 2.96", "O -1.45 -1.10 2.96", "Sc -0.07 2.54 2.01", "Sc -2.53 0.42 2.01"], "next_state_found": {"method": "HSE06", "higher_by_eV": {"HSE06": 0.08}, "net_spin_μB": 0, "structure": "One H lies between the sites, with 1 O at 0.98 Å. One Mg lies on a 6-fold site of Sc, with 6 O at 2.05 to 2.22 Å and 1 H at 2.39 Å. Those two atoms are 2.39 Å apart."}}, {"method": "HSE06", "charge": -1, "stable_for_fermi_levels_eV": null, "net_spin_μB": 1, "structure": "One H lies between the sites, with 6 O at 2.19 to 2.38 Å and 4 Sc at 2.23 to 2.37 Å. One Mg lies on a 6-fold site of Sc, with 6 O at 2.11 to 2.15 Å. Those two atoms are 4.01 Å apart. Its largest moments, in μB, are 0.59 on H and 0.10 on O.", "energy_eV": {"HSE06": 204.818}, "of_which_Kumagai_Oba_correction_eV": 0.151}, {"method": "HSE06", "charge": -2, "stable_for_fermi_levels_eV": [4.17, 5.7], "net_spin_μB": 0, "structure": "One H lies between the sites, with 4 Sc at 2.09 to 2.24 Å and 6 O at 2.34 to 2.43 Å. One Mg lies on a 6-fold site of Sc, with 6 O at 2.03 to 2.17 Å. Those two atoms are 4.07 Å apart.", "energy_eV": {"HSE06": 207.224}, "of_which_Kumagai_Oba_correction_eV": 0.482, "nearest_atoms": ["H 0.70 -1.78 0.70", "Mg -0.70 1.78 -0.70", "O 0.18 0.51 0.61", "Sc -0.57 -0.77 2.03", "Sc 2.05 -3.05 1.67", "Sc 1.65 -0.40 -0.58", "O -1.65 3.15 -1.99", "O 0.61 0.78 -2.08", "O -2.00 2.74 0.72", "O -2.11 0.45 -1.67", "O 0.72 3.11 0.27", "Sc -0.59 -3.07 -0.60", "O 0.62 -2.30 2.98", "O 2.98 -1.86 0.18", "O 0.72 -1.88 -1.72", "O 0.61 -4.20 0.72", "O -1.72 -1.76 0.61"], "next_state_found": {"method": "HSE06", "higher_by_eV": {"HSE06": 0.06}, "net_spin_μB": 0, "structure": "One H lies between the sites, with 4 Sc at 2.09 to 2.25 Å and 6 O at 2.33 to 2.43 Å. One Mg lies on a 6-fold site of Sc, with 6 O at 2.08 to 2.20 Å. Those two atoms are 3.77 Å apart."}}, {"method": "HSE06", "charge": -3, "stable_for_fermi_levels_eV": null, "net_spin_μB": 1, "structure": "One Mg lies on a 6-fold site of Sc, with 6 O at 2.06 to 2.28 Å and 1 H at 2.28 Å. One H lies between the sites, with 3 Sc at 2.06 to 2.10 Å, 1 Mg at 2.28 Å and 6 O at 2.32 to 2.45 Å. Those two atoms are 2.28 Å apart. No atom near it has a moment of 0.1 μB.", "energy_eV": {"HSE06": 213.565}, "of_which_Kumagai_Oba_correction_eV": 0.964}, {"method": "HSE06", "charge": -4, "stable_for_fermi_levels_eV": null, "net_spin_μB": 0, "structure": "One Mg lies on a 6-fold site of Sc, with 6 O at 2.06 to 2.29 Å and 1 H at 2.27 Å. One H lies between the sites, with 3 Sc at 2.05 to 2.14 Å, 1 Mg at 2.27 Å and 5 O at 2.32 to 2.41 Å. Those two atoms are 2.27 Å apart.", "energy_eV": {"HSE06": 219.594}, "of_which_Kumagai_Oba_correction_eV": 1.647}], "search": {"charges_tried": [-4, -3, -2, -1, 0, 1, 2], "r2SCAN_relaxations_in_the_small_cell": 493, "r2SCAN_relaxations_in_the_main_cell": 41, "HSE06_relaxations": 22}, "host_crystal": {"lattice": "relaxed in r²SCAN", "primitive_cell_Å": ["4.9176 4.9176 4.9176", "4.9176 -4.9176 -4.9176", "-4.9176 4.9176 -4.9176"], "atoms_Å": ["Sc 0.0000 0.0000 0.0000", "Sc 0.0000 4.9176 0.0000", "Sc 0.0000 0.0000 -4.9176", "Sc 4.9176 0.0000 0.0000", "Sc -2.1054 4.9176 -2.4588", "Sc 7.0231 0.0000 -2.4588", "Sc 2.1054 0.0000 -2.4588", "Sc 2.8122 4.9176 -2.4588", "Sc 2.4588 2.8122 0.0000", "Sc 2.4588 2.1054 -4.9176", "Sc 7.3764 2.1054 0.0000", "Sc -2.4588 2.8122 -4.9176", "Sc 0.0000 2.4588 -7.0231", "Sc 4.9176 2.4588 2.1054", "Sc 4.9176 2.4588 -2.8122", "Sc 0.0000 2.4588 -2.1054", "O 0.9392 1.3915 -3.6275", "O 3.9784 3.5261 -1.2901", "O -0.9392 3.5261 -3.6275", "O 5.8568 1.3915 -1.2901", "O 0.9392 8.4438 -1.2901", "O 3.9784 -3.5261 -3.6275", "O -0.9392 6.3091 -1.2901", "O 5.8568 -1.3915 -3.6275", "O 1.2901 5.8568 -3.5261", "O 3.6275 -0.9392 -1.3915", "O 1.2901 3.9784 -1.3915", "O 3.6275 0.9392 -3.5261", "O 3.6275 5.8568 3.5261", "O 1.2901 -0.9392 -8.4438", "O 3.6275 3.9784 1.3915", "O 1.2901 0.9392 -6.3091", "O 1.3915 6.2077 0.9392", "O 3.5261 -1.2901 -5.8568", "O 3.5261 6.2077 -0.9392", "O 1.3915 -1.2901 -3.9784", "O 3.5261 3.6275 -3.9784", "O 1.3915 1.2901 -0.9392", "O 1.3915 3.6275 -5.8568", "O 3.5261 1.2901 0.9392"], "static_permittivity_in_r2SCAN_xx_yy_zz": [15.6, 15.6, 15.6], "supercells": {"small": {"atoms": 80, "nearest_image_Å": 9.8}, "main": {"atoms": 160, "nearest_image_Å": 13.9, "matrix": [[1, 2, 1], [-2, -1, -1], [-1, 0, 1]], "k_point": [-0.02, -0.23, 0.5]}, "large": {"atoms": 320, "nearest_image_Å": 17}}}, "notes_on_the_results": {"notes_with_values_in_HSE06_unless_they_name_another_method": ["Mg_Sc–H_i(+2) has a state in which atoms of the host have joined or left their sites to take the further holes, which isn't counted. It would lie under the less positive charges for a Fermi level below 0.66 eV.", "Mg_Sc(+1) has a state in which atoms of the host have joined or left their sites to take the further holes, which isn't counted. It would lie under the less positive charges for a Fermi level below 1.00 eV. The state that is given lies 0.79 eV above it.", "Mg_Sc(+2) has a state in which atoms of the host have joined or left their sites to take the further holes, which isn't counted. It would lie under the less positive charges for a Fermi level below 0.77 eV.", "In HSE06 the host traps a hole by itself, 0.19 eV from the band's edge, so a further one that a defect holds no more than 0.05 eV deeper isn't counted."]}, "run_times": ["search of many r²SCAN relaxations, four at a time, in the small cell, 10 runs (80 to 81 atoms): 746 to 2,591 s each on 16 vCPUs (AMD EPYC).", "r²SCAN relaxation, in the main cell, 42 runs: 52 to 328 s each on 8 vCPUs (AMD EPYC, Intel Xeon).", "HSE06 band edges, in the primitive cell (40 atoms): 11 s on 32 vCPUs (AMD EPYC).", "r²SCAN band edges, in the primitive cell, 2 runs (40 atoms): 11 to 17 s each on 32 vCPUs (AMD EPYC).", "HSE06 relaxation, in the main cell, 23 runs: 6 to 26 s each on one H100.", "r²SCAN relaxation, in the large cell, 4 runs: 5 to 12 s each on one H100.", "PBE0 relaxation, in the main cell, 5 runs: 6 to 11 s each on one H100.", "PBE0 band edges, in the primitive cell (40 atoms): 13 s on 32 vCPUs (AMD EPYC)."]}